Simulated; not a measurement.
{"formula": "Ba4TiP4", "space_group": "P-43n", "property": "electric field gradients and quadrupole couplings", "method": {"name": "r²SCAN+rVV10", "program": "dft", "known_error": "In our tests on 74 crystals, 83 quadrupole couplings of various elements lay typically 10% from the measured ones, and within 25% four times in five, though small ones can be far off."}, "notes": ["The gradients are for atoms at rest. Vzz is the tensor's principal value of largest size. A coupling is the size of eQVzz/h, for the isotope's tabulated quadrupole moment Q (Stone, IAEA, INDC(NDS)-0833, 2021). A site's number counts its element's sites in the structure's order.", "The remaining notes are on the crystal's structure and ground state.", "The gap in r²SCAN+rVV10 is typically 20 to 30% too narrow, by our tests."], "values": {"sites": {"Ba1": {"Vzz_1e21_V_per_m2": -3.44, "asymmetry": 0.0, "isotope": "137Ba", "quadrupole_coupling_size_MHz": 19.6, "highest_NQR_line_MHz": 9.81}, "Ba2": {"Vzz_1e21_V_per_m2": 2.18, "asymmetry": 0.28, "isotope": "137Ba", "quadrupole_coupling_size_MHz": 12.4, "highest_NQR_line_MHz": 6.3}, "Ti1": {"Vzz_1e21_V_per_m2": 0.0}, "Ti2": {"Vzz_1e21_V_per_m2": 0.99, "asymmetry": 0.0, "Vzz_axis": "along ⟨100⟩", "isotope": "49Ti", "quadrupole_coupling_size_MHz": 5.94, "highest_NQR_line_MHz": 1.27}, "P1": {"Vzz_1e21_V_per_m2": -2.23, "asymmetry": 0.0}, "P2": {"Vzz_1e21_V_per_m2": -2.33, "asymmetry": 0.17}}}, "structure": {"cell": {"a": 13.169}, "sites": [["Ba", "8e", 0.1493, 0.1493, 0.1493], ["Ba", "24i", 0.0911, 0.3508, 0.8634], ["Ti", "2a", 0, 0, 0], ["Ti", "6c", 0.25, 0.5, 0], ["P", "8e", 0.3952, 0.3952, 0.3952], ["P", "24i", 0.1039, 0.3501, 0.6109]], "relaxed_in": "r²SCAN+rVV10", "starting_structure": "a measured one from the Crystallography Open Database"}, "ground_state": {"method": "r²SCAN+rVV10", "program": "dft", "energy_above_hull_meV_per_atom": 0, "magnetic_order": "none"}, "run_times": {"this_property": ["r²SCAN+rVV10 single point with electric field gradients (72 atoms, 3×3×3 k-mesh): 88 s on 16 vCPUs (AMD EPYC)."]}}